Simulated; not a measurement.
{"formula": "Y4PdSeS2", "space_group": "P2/m", "property": "electric field gradients and quadrupole couplings", "method": {"name": "r²SCAN", "program": "dft", "known_error": "In our tests on 74 crystals, 83 quadrupole couplings of various elements lay typically 10% from the measured ones, and within 25% four times in five, though small ones can be far off."}, "notes": ["The gradients are for atoms at rest. Vzz is the tensor's principal value of largest size. A coupling is the size of eQVzz/h, for the isotope's tabulated quadrupole moment Q (Stone, IAEA, INDC(NDS)-0833, 2021). A site's number counts its element's sites in the structure's order."], "caution": "Some of these results are doubtful; see the notes after them.", "values": {"sites": {"Y1": {"Vzz_1e21_V_per_m2": -3.08, "asymmetry": 0.32}, "Y2": {"Vzz_1e21_V_per_m2": 1.22, "asymmetry": 0.42}, "Pd": {"Vzz_1e21_V_per_m2": null}, "Se": {"Vzz_1e21_V_per_m2": 3.15, "asymmetry": 0.45}, "S1": {"Vzz_1e21_V_per_m2": -1.46, "asymmetry": 0.81, "Vzz_axis": "along c", "isotope": "33S", "quadrupole_coupling_size_MHz": 2.45, "highest_NQR_line_MHz": 1.35}, "S2": {"Vzz_1e21_V_per_m2": -1.05, "asymmetry": 0.22, "Vzz_axis": "at 74° to its shortest bond (to Y)", "isotope": "33S", "quadrupole_coupling_size_MHz": 1.77, "highest_NQR_line_MHz": 0.891}}}, "structure": {"cell": {"a": 6.965, "b": 3.936, "c": 6.985, "beta": 108.92}, "sites": [["Y", "2m", 0.2427, 0, 0.7376], ["Y", "2n", 0.2448, 0.5, 0.2532], ["Pd", "1a", 0, 0, 0], ["Se", "1e", 0.5, 0.5, 0], ["S", "1f", 0, 0.5, 0.5], ["S", "1g", 0.5, 0, 0.5]], "relaxed_in": "r²SCAN", "starting_structure": "a calculated one from the Alexandria database"}, "ground_state": {"method": "r²SCAN", "program": "dft", "energy_above_hull_meV_per_atom": 46, "magnetic_order": "none"}, "notes_on_the_results": {"notes": ["In 10²¹ V/m², Vzz comes out as −6.95 (asymmetry 0.63) at Pd. That isn't given as a value, since it's what is left of large parts that cancel, on which our codes have disagreed.", "By Löwdin's projections, S1's p orbital along the axis of Vzz holds 1.58 electrons, and the two across it 1.57 each on average; S2's p orbital along the axis of Vzz holds 1.58 electrons, and the two across it 1.58 each on average. These counts move charge from anions to cations, so they compare only between sites with like neighbours, and to about 0.03 electron. In our tests an imbalance of under 0.2 electron followed the gradient poorly.", "At Y1, Y2 and Se, a coarser mesh of k-points may change the gradient by up to a quarter, or by 0.04 × 10²¹ V/m² where it is small.", "Where the asymmetry is near 1, Vzz's sign and axis say little."]}, "run_times": {"this_property": ["r²SCAN single point with electric field gradients, 2 runs (8 atoms): 18 s (1,008 k-points) and 33 s (2,200 k-points) on 16 vCPUs (AMD EPYC).", "r²SCAN single point (8 atoms, 480 k-points): 12 s on 16 vCPUs (AMD EPYC).", "Together these used 17 vCPU-minutes."]}}